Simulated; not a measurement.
{"title": "Co-reactant's ligand exchange, on α-cristobalite SiO₂(101) with 4.9 single silanols per nm²: first Cu(hfac)₂ binds at O–H and loses hfac as Hhfac; and in this step N₂H₄ replaces the grafted group's hfac with NHNH₂, releasing Hhfac", "sort": "co-reactant's ligand exchange", "process": "Steps of this sort occur in a co-reactant's half-cycle of atomic layer deposition. These molecules and this surface are one of many combinations that were calculated for comparison, and need not be a working process.", "equation": "O–Cu(hfac)* + N₂H₄ → O–Cu(NHNH₂)* + Hhfac", "notation": "A star marks what is bound to the surface. The atoms before a grafted atom count the surface's hydrogens that its ligands have taken, and it may be bonded to more. hfac is hexafluoroacetylacetonato.", "surface": "α-cristobalite SiO₂(101) with 4.9 single silanols per nm², carrying the product of O–H* + Cu(hfac)₂ → O–Cu(hfac)* + Hhfac. Its Cu atom is bonded to one O of the face's own", "molecules": ["Cu(hfac)₂, bis(hexafluoroacetylacetonato)copper", "N₂H₄, hydrazine", "Hhfac, hexafluoroacetylacetone (enol)"], "series": [{"series": "on α-cristobalite SiO₂(101) with 4.9 single silanols per nm²: first M(hfac)₂ binds at O–H and loses hfac as Hhfac; and in this step N₂H₄ replaces the grafted group's hfac with NHNH₂, releasing Hhfac", "what_changes": "the central atom M", "here": "Cu"}, {"series": "on α-cristobalite SiO₂(101) with 4.9 single silanols per nm²: first CuL₂ binds at O–H and loses L as HL; and in this step N₂H₄ replaces the grafted group's L with NHNH₂, releasing HL", "what_changes": "the ligand L", "here": "hfac"}, {"series": "on α-cristobalite SiO₂(101) with 4.9 single silanols per nm²: first Cu(hfac)₂ binds at O–H and loses hfac as Hhfac; and in this step HY replaces the grafted group's hfac with Y, releasing Hhfac", "what_changes": "the molecule HY", "here": "N₂H₄"}], "method": {"slab": "The slab was cut from the bulk crystal, with two sheets of tetrahedra. Its lowest layers are held at the bulk's places, and their cut bonds are capped with H. Its top was annealed with the learned potential PET-MAD-S 1.6, and r²SCAN+rVV10 then chose among several forms. The cell has r²SCAN+rVV10's own lattice constants. For this record DFT relaxed all but the 40 held atoms of the slab's 126 (CuSi₃₂C₅H₁₆O₆₆F₆), in a periodic cell of 12.86 by 12.86 Å at 99° (1.63 nm²) that is 27.5 Å high.", "dft": "Plane-wave PAW DFT in our DFT code, with a cutoff of 570 eV (around which the plane waves fade out), the Γ point alone, Gaussian smearing of 0.01 eV and a dipole correction. Each gas is one molecule in a box, at the same cutoff. Structures were converged on r²SCAN+rVV10's own forces, to 0.03 eV/Å unless a doubt says otherwise, by our optimiser, in which a learned potential only chooses the next point. Each energy is then a single point with a search for lower electronic states, magnetic ones included. The values in HSE06-D3(BJ), rev-vdW-DF2 and RPBE are such single points on r²SCAN+rVV10's structures, and not those methods' own minima or saddles. RPBE has no dispersion term, so can put a state that dispersion binds, as it does a large adsorbed molecule, far too high.", "search": "Paths were searched with the potential PET-MAD (PET-MAD-S 1.6, learned from r²SCAN without spin), with D3(BJ) added. From 6 choices of reacting atoms it relaxed 224 poses with the bonds half made, tried to climb from 32 of them to saddles, and drove the bonds from 20 other starts, and found 37 paths, repeats included. The choices were of these sorts: at the grafted Cu, with the molecule's hydrogen going straight to the hfac; at the grafted Cu, with the molecule's proton passed on by an OH bonded to one Si. A second learned potential made 175 further searches for saddles and relaxed 200 poses of the adsorbed gas. 2 of the lowest paths were then tried in DFT. The record gives one that runs downhill from the gas if there is one, and otherwise the lowest, preferring those without side reactions. Each saddle has a negative curvature in DFT, and was followed down on both sides. A lower path, or another reaction altogether, may exist. Any barrier between the gas and the path's start wasn't searched for in DFT.", "clusters": "A value “on a cluster” is the slab's in HSE06-D3(BJ), plus the named method's less HSE06-D3(BJ)'s on C5H10CuF6N2O4Si, which is cut from each structure around the reacting atoms, with H on its 4 cut bonds. A gas is its own cluster. Those runs are our DFT code's, all-electron and scalar-relativistic, with the functionals in x2c-TZVPPall with added diffuse functions, and with no counterpoise correction. Whatever the cluster leaves out, such as most of a molecule's binding by dispersion, stays the hybrid's. As a test of the cut, the change from r²SCAN+rVV10 to HSE06-D3(BJ) in the barrier differs by 0.04 eV between cluster and slab, or 2% of that value.", "zero_point_terms": "They are harmonic, from the vibrations of 15 atoms at and around the reacting bonds, with all the others held. Each is for r²SCAN+rVV10's own states, and needn't suit a method whose value is between others. None is given for a value whose free molecule isn't wholly among those atoms.", "warnings": "The optimiser's points go through the program's interface for dynamics, which can warn of a trajectory's energy whenever the search jumps to an unrelated structure. A real change of electronic state at a given structure shows against its single point, and is then listed as a doubt."}, "known_errors": ["This sort of step missed our check against measurements. Against 4 measured apparent activation energies, of silanes with silica's OH and of water with Al–CH₃, with zero-point terms added, r²SCAN+rVV10 was off by 0.27 eV on average (31% of their mean size), and too low in 2. On the same structures the error was 0.26 eV (30%) in HSE06-D3(BJ), 0.28 eV (33%) in rev-vdW-DF2, 0.48 eV (56%) in RPBE. Of 5 differences over 0.3 eV between those cases, r²SCAN+rVV10 had the right sign in 3, and was off by 0.45 eV (55%) on average. One reference was measured in supercritical CO₂, and one is our slope through two measured rates. No barrier of a metal precursor, or on a nitride, was checked. As a rough test of energies, one molecule's ligand exchanges in r²SCAN+rVV10 released this share of a whole cycle's measured heat, which includes the film's condensation: 72% for Al₂O₃.", "In 97 random steps of this kind, searched with one potential, a second search with twice the tries found a path more than 0.1 eV lower, or one with no barrier, in 16, where barriers averaged 0.9 eV. Three slower ones hadn't ended, and neither search can find a mechanism that wasn't among its routes.", "On our structures, mostly of non-metals, VASP's single points repeated 133 of r²SCAN+rVV10's barriers to 0.008 eV on average (1% of their mean size), and 159 reaction energies to 0.012 eV (1%). A finer k-mesh moved such values by under 0.01 eV on average (under 1%), and by 0.17 eV at most.", "Energies are electronic ones, extrapolated to no smearing, with no zero-point, thermal or entropy terms and no spin–orbit coupling. They hold for this slab and coverage, and the slab's size wasn't varied for this case."], "reacting_bonds": {"site_and_mechanism": "at the grafted Cu, with the molecule's proton passed on by an OH bonded to one Si", "bonds_to_form": ["Cu112–N127", "H129–O104", "H108–O125"], "bonds_to_break": ["N127–H129", "O104–H108"], "bonds_free_to_break_or_stay": ["Cu112–O118", "Cu112–O125"]}, "outcome": "One saddle was found on the path. The path's largest rise is from the adsorbed complex to the products apart.", "values": [{"quantity": "barrier", "definition": "The energy of the saddle less that of the adsorbed complex. The path itself starts 0.25 eV above the latter, and no barrier between those two was calculated.", "eV": {"r²SCAN+rVV10": 1.65, "HSE06-D3(BJ)": 1.87, "rev-vdW-DF2": 1.28, "RPBE": 1.36, "ωB97M-V on a cluster": 2.18}, "agreement": "The slab's 3 methods with dispersion span 0.59 eV, or 36% of r²SCAN+rVV10's value.", "zero_point_term_to_add_eV": {"r²SCAN+rVV10": -0.21}}, {"quantity": "saddle's energy from the gas", "definition": "The energy of the saddle less that of the reactants apart. It's negative where the saddle lies below the gas's level.", "eV": {"r²SCAN+rVV10": 0.01, "HSE06-D3(BJ)": 0.32, "rev-vdW-DF2": -0.17, "RPBE": 0.59, "ωB97M-V on a cluster": 0.58}, "agreement": "The slab's 3 methods with dispersion disagree on the sign, and span 0.49 eV.", "zero_point_term_to_add_eV": {"r²SCAN+rVV10": -0.08}}, {"quantity": "reverse barrier", "definition": "The energy of the saddle less that of the path's end.", "eV": {"r²SCAN+rVV10": 0.08, "HSE06-D3(BJ)": 0.06, "rev-vdW-DF2": 0.09, "RPBE": 0.18, "ωB97M-V on a cluster": 0.1}, "agreement": "The slab's 3 methods with dispersion span 0.03 eV.", "zero_point_term_to_add_eV": {"r²SCAN+rVV10": -0.09}}, {"quantity": "largest rise", "definition": "Each method's own largest rise from one state to a later one, between the reactants and the products, among the states that it calculated. In r²SCAN+rVV10 it's from the adsorbed complex to the products apart.", "eV": {"r²SCAN+rVV10": 2.01, "HSE06-D3(BJ)": 1.92, "rev-vdW-DF2": 1.38, "RPBE": 1.36, "ωB97M-V on a cluster": 2.18}, "agreement": "The slab's 3 methods with dispersion span 0.63 eV, or 31% of r²SCAN+rVV10's value."}, {"quantity": "adsorption energy", "definition": "The energy of the adsorbed complex less that of the reactants apart. It's negative where the gas binds, before it reacts. Only places near the reacting sites were searched.", "eV": {"r²SCAN+rVV10": -1.65, "HSE06-D3(BJ)": -1.55, "rev-vdW-DF2": -1.45, "RPBE": -0.77, "ωB97M-V on a cluster": -1.6}, "agreement": "The slab's 3 methods with dispersion agree on the sign, and span 0.20 eV, or 12% of r²SCAN+rVV10's value. RPBE, without dispersion, has the same sign as r²SCAN+rVV10.", "zero_point_term_to_add_eV": {"r²SCAN+rVV10": 0.12}}, {"quantity": "reaction energy", "definition": "The energy of the products apart less that of the reactants apart. It's negative where the step releases energy. The surface after was relaxed from this path's end, and may not be in its lowest form.", "eV": {"r²SCAN+rVV10": 0.36, "HSE06-D3(BJ)": 0.37, "rev-vdW-DF2": -0.07, "RPBE": -0.44, "ωB97M-V on a cluster": 0.49}, "agreement": "The slab's 3 methods with dispersion disagree on the sign, and span 0.44 eV, or 122% of r²SCAN+rVV10's value. RPBE, without dispersion, has the opposite sign to r²SCAN+rVV10."}, {"quantity": "reaction energy to the lowest product found", "definition": "The same equation's energy, to the lowest product of a separate search over sites and conformers, which a learned potential proposed and DFT relaxed. No path to that product was calculated. This case's series take this value. Its route or site, before it relaxed: at the grafted Cu, with the molecule's hydrogen going straight to the hfac. In it Cu112 is bonded to N127 and O98; N127 is bonded to H130, N128 and Cu112.", "eV": {"r²SCAN+rVV10": 0.27, "HSE06-D3(BJ)": 0.22, "rev-vdW-DF2": -0.16, "RPBE": -0.48}, "agreement": "The slab's 3 methods with dispersion disagree on the sign, and span 0.43 eV, or 159% of r²SCAN+rVV10's value. RPBE, without dispersion, has the opposite sign to r²SCAN+rVV10."}, {"quantity": "reaction energy before anything leaves", "definition": "The energy of the path's end less that of the reactants apart.", "eV": {"r²SCAN+rVV10": -0.08, "HSE06-D3(BJ)": 0.26, "rev-vdW-DF2": -0.26, "RPBE": 0.41, "ωB97M-V on a cluster": 0.48}, "agreement": "The slab's 3 methods with dispersion disagree on the sign, and span 0.52 eV. RPBE, without dispersion, has the opposite sign to r²SCAN+rVV10. ωB97M-V on a cluster has the opposite sign to r²SCAN+rVV10.", "zero_point_term_to_add_eV": {"r²SCAN+rVV10": 0.01}}, {"quantity": "desorption energy of what leaves", "definition": "The energy of the products apart less that of the path's end. It includes the surface's relaxation afterwards, and no barrier to it was searched for.", "eV": {"r²SCAN+rVV10": 0.44, "HSE06-D3(BJ)": 0.12, "rev-vdW-DF2": 0.19, "RPBE": -0.85, "ωB97M-V on a cluster": 0.01}, "agreement": "The slab's 3 methods with dispersion agree on the sign, and span 0.32 eV, or 73% of r²SCAN+rVV10's value. RPBE, without dispersion, has the opposite sign to r²SCAN+rVV10."}], "rate_constants": {"about": "log₁₀ of rates in s⁻¹ over one saddle at one site, by harmonic transition-state theory. Each takes its method's energies, and r²SCAN+rVV10's quantum vibrations of the atoms that the zero-point terms cover, with those under 50 cm⁻¹ raised to that. The spread is that of the methods with dispersion. It isn't the whole error, since tunnelling, other paths, anharmonic motion and the other atoms' entropy are left out. None is given where a barrier is too low for the theory, or from a molecule that the method binds by under 3kT. They haven't been checked against measurements, and aren't rates of growth or etching.", "tables": [{"of": "From the gas over the saddle. It's for a free site and an ideal gas at 1 Torr, and holds while adsorbed molecules mostly desorb again. None is given where they would mostly fill the site. The products lie above this saddle, so the whole step can be far slower.", "rates": [{"celsius": 300, "log10_per_second": {"r²SCAN+rVV10": null, "HSE06-D3(BJ)": null, "rev-vdW-DF2": 3.3, "RPBE": -3.3, "ωB97M-V on a cluster": null}}, {"celsius": 400, "log10_per_second": {"r²SCAN+rVV10": 1.8, "HSE06-D3(BJ)": -0.6, "rev-vdW-DF2": 3.1, "RPBE": -2.6, "ωB97M-V on a cluster": -2.5}, "spread_in_decades": 5.6}]}, {"of": "From the adsorbed complex over the saddle. The molecule can desorb instead, so this doesn't rank gases by how readily they react. The products lie above this saddle, so the whole step can be far slower.", "rates": [{"celsius": 100, "log10_per_second": {"r²SCAN+rVV10": -6.4, "HSE06-D3(BJ)": -9.3, "rev-vdW-DF2": -1.4, "RPBE": -2.5, "ωB97M-V on a cluster": -13.5}, "spread_in_decades": 12.1}, {"celsius": 200, "log10_per_second": {"r²SCAN+rVV10": -2.2, "HSE06-D3(BJ)": -4.5, "rev-vdW-DF2": 1.7, "RPBE": 0.9, "ωB97M-V on a cluster": -7.8}, "spread_in_decades": 9.5}, {"celsius": 300, "log10_per_second": {"r²SCAN+rVV10": 0.5, "HSE06-D3(BJ)": -1.4, "rev-vdW-DF2": 3.8, "RPBE": 3.1, "ωB97M-V on a cluster": -4.1}, "spread_in_decades": 7.9}, {"celsius": 400, "log10_per_second": {"r²SCAN+rVV10": 2.4, "HSE06-D3(BJ)": 0.8, "rev-vdW-DF2": 5.2, "RPBE": 4.6, "ωB97M-V on a cluster": -1.5}, "spread_in_decades": 6.7}]}]}, "states": {"about": "All of these are r²SCAN+rVV10's, unless a key names another method. An atom's number is its place in the cell, and a bonded neighbour is any atom within about 1.3 times the sum of the covalent radii, which at a saddle can be a mere contact. Energies count from the surface before the step, with any arriving gas far away. An imaginary wavenumber is from DFT's curvature along a direction that the optimiser's model gave, so its size is a lower limit. Stiff vibrations are the harmonic ones above 1300 cm⁻¹, of the atoms around the reacting bonds alone. Atoms' moments are Hirshfeld's. A slab's gap and edges are those of the whole thin slab at its k-points, surface states and underside included, so they aren't the material's own. Where a molecule has no bound empty level, its LUMO is a state of its box. The dipole is the whole cell's, and is positive where its positive end is on top.", "in_order": [{"state": "the surface before the step", "is": "a minimum", "lengths_Å": {"H108–O125": 2.95, "O104–H108": 0.97, "Cu112–O118": 1.92, "Cu112–O125": 1.87}, "stiff_vibrations_per_cm": [1461, 1600, 3688], "bonded_neighbours_Å": {"O104": "H108 0.97, Si81 1.64", "H108": "O104 0.97", "Cu112": "O98 1.78, O125 1.87, O118 1.92", "O118": "C117 1.27, Cu112 1.92", "O125": "C120 1.26, Cu112 1.87"}, "bader_charges_e": {"O104": -1.45, "H108": 0.63, "Cu112": 1.23, "O118": -1.17, "O125": -1.15}, "moments_muB": {"cell": 1.0, "Cu112": 0.65, "O98": 0.13}, "gap_eV": {"r²SCAN+rVV10": 1.56, "HSE06-D3(BJ)": 3.64}, "band_edges_from_the_vacuum_eV": {"r²SCAN+rVV10": {"highest_filled": -6.93, "lowest_empty": -5.37}, "HSE06-D3(BJ)": {"highest_filled": -8.01, "lowest_empty": -4.37}}, "dipole_e_Å": 0.22}, {"state": "the arriving gas", "is": "a molecule of N₂H₄", "lengths_Å": {"N127–H129": 1.02}, "stiff_vibrations_per_cm": [1304, 1337, 1673, 1687, 3440, 3453, 3546, 3553], "bonded_neighbours_Å": {"N127": "H130 1.01, H129 1.02, N128 1.43", "H129": "N127 1.02"}, "bader_charges_e": {"N127": -0.69, "H129": 0.33}, "homo_lumo_gap_eV": {"r²SCAN+rVV10": 5.77, "HSE06-D3(BJ)": 6.32}}, {"state": "the adsorbed complex", "is": "a minimum off the path, the lowest that was found with the gas whole, which may lie at another site", "energy_eV": -1.65, "lengths_Å": {"N127–H129": 1.02, "N127–Cu112": 2.03, "N128–H101": 1.78}, "bonded_neighbours_Å": {"H101": "O97 0.99", "Cu112": "O98 1.86, O125 1.93, O118 1.99, N127 2.03", "N127": "H130 1.02, H129 1.02, N128 1.44, Cu112 2.03", "N128": "H132 1.02, H131 1.02, N127 1.44", "H129": "N127 1.02"}, "bader_charges_e": {"H101": 0.64, "Cu112": 1.23, "N127": -0.73, "N128": -0.72, "H129": 0.45, "sum over the atoms from the gas": 0.21}, "moments_muB": {"cell": 1.0, "Cu112": 0.66}, "gap_eV": {"r²SCAN+rVV10": 2.0, "HSE06-D3(BJ)": 3.99}, "dipole_e_Å": 0.51}, {"state": "the path's start", "is": "a minimum", "energy_eV": -1.4, "lengths_Å": {"Cu112–N127": 1.98, "H129–O104": 2.41, "H108–O125": 2.59, "N127–H129": 1.02, "O104–H108": 0.96, "Cu112–O118": 1.96, "Cu112–O125": 1.93}}, {"state": "the saddle", "is": "a saddle", "energy_eV": 0.01, "lengths_Å": {"Cu112–N127": 1.89, "H129–O104": 1.06, "H108–O125": 1.07, "N127–H129": 1.5, "O104–H108": 1.42, "Cu112–O118": 1.92, "Cu112–O125": 2.44}, "angles_deg": {"H129–N127–Cu112": 98, "O118–Cu112–N127": 149, "O125–Cu112–N127": 88, "N127–H129–O104": 168, "H108–O104–H129": 93, "O104–H108–O125": 155, "Cu112–O125–H108": 98}, "imaginary_wavenumber_per_cm": 187, "bonded_neighbours_Å": {"O104": "H129 1.06, Si81 1.63", "H108": "O125 1.07", "Cu112": "N127 1.89, O98 1.90, O118 1.92", "O118": "C117 1.25, Cu112 1.92", "O125": "H108 1.07, C120 1.30", "N127": "H130 1.02, N128 1.39, Cu112 1.89", "H129": "O104 1.06"}, "bader_charges_e": {"O104": -1.47, "H108": 0.67, "Cu112": 0.99, "O118": -1.18, "O125": -1.22, "N127": -0.69, "H129": 0.62}, "moments_muB": {"cell": 1.0, "Cu112": 0.36, "N127": 0.26, "N128": 0.21}, "gap_eV": {"r²SCAN+rVV10": 1.05, "HSE06-D3(BJ)": 1.96}, "dipole_e_Å": 0.35}, {"state": "the path's end", "is": "a minimum", "energy_eV": -0.08, "lengths_Å": {"Cu112–N127": 1.86, "H129–O104": 0.97, "H108–O125": 1.0, "N127–H129": 2.12, "O104–H108": 1.66, "Cu112–O118": 1.87, "Cu112–O125": 2.57}, "bonded_neighbours_Å": {"O104": "H129 0.97, Si81 1.65", "H108": "O125 1.00", "Cu112": "N127 1.86, O118 1.87, O98 1.95", "O118": "C117 1.25, Cu112 1.87", "O125": "H108 1.00, C120 1.33", "N127": "H130 1.02, N128 1.34, Cu112 1.86", "H129": "O104 0.97"}, "bader_charges_e": {"O104": -1.43, "H108": 0.66, "Cu112": 0.91, "O118": -1.17, "O125": -1.2, "N127": -0.6, "H129": 0.61}, "moments_muB": {"cell": 1.0, "N127": 0.46, "N128": 0.31, "Cu112": 0.17}, "gap_eV": {"r²SCAN+rVV10": 1.28, "HSE06-D3(BJ)": 2.13}, "dipole_e_Å": 0.29}, {"state": "the surface after the step", "is": "a minimum", "lengths_Å": {"Cu112–N127": 1.79, "H129–O104": 0.97, "N127–H129": 3.13}, "stiff_vibrations_per_cm": [1506, 1657, 3425, 3515, 3579, 3683], "bonded_neighbours_Å": {"O104": "H129 0.97, Si81 1.64", "Cu112": "O98 1.79, N127 1.79", "N127": "H130 1.01, N128 1.35, Cu112 1.79", "H129": "O104 0.97"}, "bader_charges_e": {"O104": -1.46, "Cu112": 0.71, "N127": -0.58, "H129": 0.62}, "moments_muB": {"cell": 1.0, "N127": 0.47, "N128": 0.28, "Cu112": 0.17}, "gap_eV": {"r²SCAN+rVV10": 1.8, "HSE06-D3(BJ)": 3.18}, "band_edges_from_the_vacuum_eV": {"r²SCAN+rVV10": {"highest_filled": -4.91, "lowest_empty": -3.11}, "HSE06-D3(BJ)": {"highest_filled": -5.89, "lowest_empty": -2.71}}, "dipole_e_Å": 0.71}, {"state": "the leaving gas", "is": "a molecule of C₅H₂O₂F₆", "lengths_Å": {"H108–O125": 1.01}, "stiff_vibrations_per_cm": [1388, 1543, 1664, 2897], "bonded_neighbours_Å": {"H108": "O125 1.01", "O118": "C117 1.23", "O125": "H108 1.01, C120 1.31"}, "bader_charges_e": {"H108": 0.65, "O118": -1.15, "O125": -1.16}, "homo_lumo_gap_eV": {"r²SCAN+rVV10": 3.76, "HSE06-D3(BJ)": 4.67}}]}, "structures": {"about": "Positions in Å of the reacting groups and the atoms that hold them, with the vacuum along +z. The slab is periodic in its plane, so two bonded atoms may be printed a cell apart. The minima and saddles are r²SCAN+rVV10's.", "the path's start": "Si81 5.07 12.30 12.77; O98 1.25 11.42 13.82; O104 4.89 11.58 14.22; H108 5.31 11.98 14.99; Cu112 2.12 11.28 15.46; F113 -0.86 14.53 16.44; C114 0.24 14.70 17.18; F115 -0.12 14.61 18.47; F116 0.71 15.93 16.97; C117 1.31 13.63 16.87; O118 0.93 12.66 16.18; C119 2.58 13.83 17.43; C120 3.55 12.84 17.33; C121 4.94 13.09 17.92; F122 5.07 14.28 18.50; F123 5.26 12.15 18.80; F124 5.85 13.03 16.91; O125 3.45 11.71 16.79; H126 2.79 14.75 17.95; N127 2.90 9.49 15.18; N128 3.47 8.88 16.35; H129 3.59 9.57 14.43; H130 2.16 8.87 14.85; H131 3.97 9.61 16.84; H132 4.17 8.21 16.02", "the saddle": "Si81 5.08 12.32 12.79; O98 1.21 11.56 13.74; O104 4.97 11.79 14.33; H108 4.39 12.61 15.33; Cu112 1.94 11.27 15.47; F113 -1.12 14.24 16.61; C114 -0.23 14.13 17.61; F115 -0.76 13.33 18.54; F116 -0.08 15.35 18.16; C117 1.09 13.55 17.07; O118 1.01 12.35 16.76; C119 2.18 14.45 16.91; C120 3.36 14.09 16.33; C121 4.38 15.14 15.94; F122 3.88 16.38 15.97; F123 5.43 15.10 16.77; F124 4.83 14.90 14.70; O125 3.69 12.85 16.10; H126 2.01 15.49 17.13; N127 3.30 10.01 15.08; N128 3.63 9.25 16.20; H129 4.33 10.97 14.56; H130 3.02 9.37 14.34; H131 4.30 9.73 16.78; H132 3.94 8.32 15.96", "the path's end": "Si81 5.05 12.30 12.74; O98 1.24 11.62 13.73; O104 4.93 11.68 14.26; H108 4.36 12.59 15.53; Cu112 1.84 11.15 15.52; F113 -1.18 14.19 16.57; C114 -0.30 14.06 17.58; F115 -0.84 13.25 18.49; F116 -0.15 15.27 18.14; C117 1.02 13.48 17.06; O118 0.96 12.29 16.72; C119 2.12 14.38 16.92; C120 3.33 14.01 16.41; C121 4.36 15.05 16.01; F122 3.89 16.29 16.05; F123 5.44 14.98 16.82; F124 4.79 14.79 14.76; O125 3.70 12.75 16.26; H126 1.95 15.42 17.10; N127 2.94 9.66 15.36; N128 3.83 9.12 16.21; H129 4.29 10.96 14.36; H130 2.86 9.05 14.55; H131 4.11 9.73 16.97; H132 4.53 8.52 15.80"}, "run_times": ["search for the lowest product with the learned potential PET-MAD and D3(BJ), 2 runs (132 to 141 atoms): 598 to 963 s each on 16 vCPUs (AMD EPYC, Intel Xeon).", "first guesses at the step's saddles with the learned potential PET-MAD and D3(BJ), 2 runs (132 to 141 atoms): 595 to 597 s each on 16 vCPUs (AMD EPYC).", "relaxations with a learned potential, and not DFT, 3 runs (117 to 132 atoms): 48 to 70 s each on one shared H100.", "checks of the proposed structures with the learned potential PET-MAD and D3(BJ), 3 runs (132 to 141 atoms): 90 to 655 s each on 8 vCPUs (AMD EPYC).", "r²SCAN+rVV10 relaxation in our DFT code, with the learned potential PET-MAD choosing the steps, 16 runs (112 to 132 atoms): 35 to 992 s each on 16 vCPUs (AMD EPYC, Intel Xeon).", "r²SCAN+rVV10 single point in our DFT code, with a search for lower electronic states, 19 runs (112 to 132 atoms): 54 to 395 s each on 16 vCPUs (AMD EPYC, AMD EPYC 9755, Intel Xeon, Intel Xeon 6975P-C).", "r²SCAN+rVV10 relaxation of a molecule in our DFT code, with the learned potential PET-MAD choosing the steps (29 atoms): 116 s on 16 vCPUs (AMD EPYC).", "r²SCAN+rVV10 single point of a molecule in our DFT code, with a search for lower electronic states (29 atoms): 62 s on 16 vCPUs (AMD EPYC).", "search for the step's paths with the learned potential PET-MAD and D3(BJ) (132 atoms): 4,243 s on 16 vCPUs (AMD EPYC).", "searches for saddles and their ends with a learned potential, and not DFT, 3 runs (132 atoms): 45 to 431 s each on one shared H100.", "turning groups about their bonds, with no energies: 2 s on 4 vCPUs (AMD EPYC).", "r²SCAN+rVV10 relaxation of a molecule in our DFT code, with the learned potential PET-MAD choosing the steps, 3 runs (6 to 15 atoms): 45 to 116 s each on 8 vCPUs (Intel Xeon).", "r²SCAN+rVV10 single point of a molecule in our DFT code, with a search for lower electronic states, 3 runs (6 to 15 atoms): 23 to 81 s each on 8 vCPUs (AMD EPYC, Intel Xeon).", "r²SCAN+rVV10 search for saddles and their ends in our DFT code, with the learned potential PET-MAD choosing the steps (132 atoms): 6,184 s on 16 vCPUs (AMD EPYC).", "rev-vdW-DF2 single point in our DFT code, with a search for lower electronic states, 2 runs (117 to 126 atoms): 98 to 118 s each on 16 vCPUs (AMD EPYC).", "RPBE single point in our DFT code, with a search for lower electronic states, 2 runs (117 to 126 atoms): 74 to 117 s each on 16 vCPUs (AMD EPYC, Intel Xeon).", "HSE06-D3(BJ) single point in our DFT code, with a search for lower electronic states (117 atoms): 248 s on 16 vCPUs (AMD EPYC).", "a run of our DFT code that needed more memory (117 atoms): 524 s on 16 vCPUs (AMD EPYC).", "ωB97M-V single point in our DFT code, with a search for lower electronic states (117 atoms): 563 s on 32 vCPUs (AMD EPYC).", "rev-vdW-DF2 single point of a molecule in our DFT code, with a search for lower electronic states, 2 runs (6 to 15 atoms): 22 to 52 s each on 8 vCPUs (AMD EPYC, Intel Xeon).", "RPBE single point of a molecule in our DFT code, with a search for lower electronic states, 2 runs (6 to 15 atoms): 11 to 34 s each on 8 vCPUs (AMD EPYC, Intel Xeon).", "HSE06-D3(BJ) single point of a molecule in our DFT code, with a search for lower electronic states (6 atoms): 23 s on 8 vCPUs (AMD EPYC).", "HSE06-D3(BJ) single point of a molecule in our DFT code, with a search for lower electronic states (15 atoms): 79 s on 16 vCPUs (Intel Xeon).", "HSE06-D3(BJ) single point in our DFT code, with a search for lower electronic states (126 atoms): 38 s on one H100.", "rev-vdW-DF2 single points on 4 structures in our DFT code, with a search for lower electronic states (132 atoms): 459 s on 16 vCPUs (AMD EPYC).", "RPBE single points on 4 structures in our DFT code, with a search for lower electronic states (132 atoms): 258 s on 16 vCPUs (AMD EPYC).", "HSE06-D3(BJ) single points on 4 structures in our DFT code, with a search for lower electronic states (132 atoms): 2,542 s on 16 vCPUs (Intel Xeon).", "r²SCAN+rVV10 force constants by finite differences in our DFT code, 5 runs (117 to 132 atoms): 1,192 to 1,793 s each on 16 vCPUs (AMD EPYC, Intel Xeon).", "r²SCAN+rVV10 force constants by finite differences in our DFT code, 2 runs (6 to 15 atoms): 117 to 308 s each on 8 vCPUs (AMD EPYC, Intel Xeon).", "single points of a molecule or a capped cluster in HSE06-D3(BJ), ωB97M-V, r²SCAN+rVV10, in a triple-zeta basis, in our DFT code, 4 runs (23 to 29 atoms): 106 to 478 s each on 16 vCPUs (AMD EPYC, Intel Xeon).", "single points of a molecule or a capped cluster in HSE06-D3(BJ), ωB97M-V, r²SCAN+rVV10, in a triple-zeta basis, in our DFT code, 3 runs (6 to 15 atoms): 19 to 74 s each on 8 vCPUs (Intel Xeon)."]}